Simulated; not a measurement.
{"formula": "CsRuInH6", "space_group": "P312", "property": "effective masses", "method": {"name": "r²SCAN without spin–orbit coupling or phonons, as the bare bands' conductivity masses, averaged over each edge's carriers at 300 K", "program": "The DFT code and BoltzTraP2 26.3.1"}, "notes": ["A carrier's mass is the harmonic mean over directions.", "The distance to the next band is the least at one k-point, among the states within 0.1 eV of the edge.", "Spin–orbit coupling on its heavy atoms can change the masses markedly.", "Values are capped at 50 mₑ. A heavier mass is only rough, and the interpolation's noise can make it far too light.", "Coordinates of k are in the reciprocal axes of the conventional cell.", "The remaining notes are on the crystal's structure and ground state.", "The gap in r²SCAN is typically 20 to 30% too narrow, by our tests."], "caution": "Some of these results are doubtful; see the notes after them.", "structure": {"cell": {"a": 4.726, "c": 6.773}, "sites": [["Cs", "1a", 0, 0, 0], ["Ru", "1d", "1/3", "2/3", 0.5], ["In", "1f", "2/3", "1/3", 0.5], ["H", "6l", 0.0839, 0.3759, 0.3407]], "relaxed_in": "r²SCAN", "starting_structure": "a calculated one from the Alexandria database"}, "values": {"electron_mass_mₑ": 1.3, "electron_masses_by_direction_mₑ": {"in the ab plane": 1.1, "along c": 2.3}, "electron_density_of_states_mass_mₑ": 2.3, "effective_density_of_conduction_states_at_300_K_per_cm3": 8.5e+19, "conduction_bottom_at": "near k = (0.33, 0.33, 0.33)", "distance_to_the_next_conduction_band_eV": 1.53, "hole_mass_mₑ": 7.6, "hole_masses_by_direction_mₑ": {"in the ab plane": 5.2, "along c": "over 50"}, "hole_density_of_states_mass_mₑ": 11, "effective_density_of_valence_states_at_300_K_per_cm3": 9.1e+20, "valence_top_at": "near k = (0.67, −0.33, 0.17)", "distance_to_the_next_valence_band_eV": 0.13}, "ground_state": {"method": "r²SCAN", "program": "dft", "energy_above_hull_meV_per_atom": 12, "magnetic_order": "none"}, "notes_on_the_results": {"notes": ["Holes, whose edge lies at a point near k = (0.67, −0.33, 0.17): 5.17 mₑ in the ab plane and 110 along c, with a harmonic mean of 7.57. Their density-of-states mass, with all bands and valleys, is 11.0 mₑ. At the edge's own wavevector, the next band lies 0.27 eV lower. Among the states within 0.1 eV of the edge, that vertical distance falls to about 0.13 eV."], "on_the_method": {"known_error": "We have no test on bands as narrow as its holes', whose masses depend strongly on the functional, and whose real carriers often hop as small polarons."}}, "run_times": {"this_property": ["r²SCAN single point with band energies, 2 runs (9 atoms, 81 k-points): 4 s (bands at 2 k-points) and 7 s (bands at 50 k-points) on 4 vCPUs (AMD EPYC).", "r²SCAN single point with band energies, 4 runs (9 atoms, 81 k-points): from 3 s (bands at 254 k-points) to 13 s (bands at 320 k-points) on 16 vCPUs, summing to 29 s.", "BoltzTraP2, band interpolation and Boltzmann transport (9 atoms, 3 bands, 498 irreducible k-points): 5 s on 4 vCPUs (AMD EPYC).", "Together these used 8.8 vCPU-minutes."]}}